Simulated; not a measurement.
{"formula": "C16H12Cl4N2O2", "space_group": "C2/c", "property": "electric field gradients and quadrupole couplings", "method": {"name": "r²SCAN+rVV10", "program": "dft", "known_error": "In our tests on 74 crystals, 83 quadrupole couplings of various elements lay typically 10% from the measured ones, and within 25% four times in five, though small ones can be far off."}, "notes": ["The gradients are for atoms at rest. Vzz is the tensor's principal value of largest size. A coupling is the size of eQVzz/h, for the isotope's tabulated quadrupole moment Q (Stone, IAEA, INDC(NDS)-0833, 2021). A site's number counts its element's sites in the structure's order.", "Our tests had no ²H, and no ¹⁴N in a molecule. Where water or a CH₃, NH₃ or NH₄ group turns, a measured coupling is an average, and can be far smaller."], "caution": "Some of these results are doubtful; see the notes after them.", "values": {"sites": {"C1": {"Vzz_1e21_V_per_m2": 3.48, "asymmetry": 0.64}, "C2": {"Vzz_1e21_V_per_m2": 2.4, "asymmetry": 0.18}, "C3": {"Vzz_1e21_V_per_m2": 2.57, "asymmetry": 0.21}, "C4": {"Vzz_1e21_V_per_m2": 0.98, "asymmetry": 0.56}, "C5": {"Vzz_1e21_V_per_m2": 3.39, "asymmetry": 0.76}, "C6": {"Vzz_1e21_V_per_m2": 4.15, "asymmetry": 0.53}, "C7": {"Vzz_1e21_V_per_m2": 2.86, "asymmetry": 0.39}, "C8": {"Vzz_1e21_V_per_m2": 3.25, "asymmetry": 0.55}, "H1": {"Vzz_1e21_V_per_m2": 2.89, "asymmetry": 0.07, "isotope": "2H", "quadrupole_coupling_size_MHz": 0.199, "highest_NQR_line_MHz": 0.153}, "H2": {"Vzz_1e21_V_per_m2": 2.87, "asymmetry": 0.06, "isotope": "2H", "quadrupole_coupling_size_MHz": 0.198, "highest_NQR_line_MHz": 0.152}, "H3": {"Vzz_1e21_V_per_m2": 2.72, "asymmetry": 0.09, "isotope": "2H", "quadrupole_coupling_size_MHz": 0.188, "highest_NQR_line_MHz": 0.145}, "H4": {"Vzz_1e21_V_per_m2": 2.69, "asymmetry": 0.08, "isotope": "2H", "quadrupole_coupling_size_MHz": 0.186, "highest_NQR_line_MHz": 0.143}, "H5": {"Vzz_1e21_V_per_m2": 2.71, "asymmetry": 0.13, "isotope": "2H", "quadrupole_coupling_size_MHz": 0.187, "highest_NQR_line_MHz": 0.146}, "H6": {"Vzz_1e21_V_per_m2": 2.54, "asymmetry": 0.07, "isotope": "2H", "quadrupole_coupling_size_MHz": 0.176, "highest_NQR_line_MHz": 0.135}, "O": {"Vzz_1e21_V_per_m2": -14.0, "asymmetry": 0.56, "isotope": "17O", "quadrupole_coupling_size_MHz": 8.65, "highest_NQR_line_MHz": 2.46}, "N": {"Vzz_1e21_V_per_m2": 3.35, "asymmetry": 0.96, "isotope": "14N", "quadrupole_coupling_size_MHz": 1.66, "highest_NQR_line_MHz": 1.64}, "Cl1": {"Vzz_1e21_V_per_m2": 35.0, "asymmetry": 0.07, "Vzz_axis": "towards a neighbouring C", "isotope": "35Cl", "quadrupole_coupling_size_MHz": 69.2, "highest_NQR_line_MHz": 34.6}, "Cl2": {"Vzz_1e21_V_per_m2": 34.8, "asymmetry": 0.12, "Vzz_axis": "towards a neighbouring C", "isotope": "35Cl", "quadrupole_coupling_size_MHz": 68.8, "highest_NQR_line_MHz": 34.5}}}, "structure": {"cell": {"a": 19.154, "b": 10.092, "c": 8.829, "beta": 114.04}, "sites": [["C", "8f", 0.063, 0.2423, 0.1459], ["C", "8f", 0.0753, 0.3751, 0.1745], ["C", "8f", 0.0943, 0.15, 0.2757], ["C", "8f", 0.1219, 0.421, 0.3349], ["C", "8f", 0.1393, 0.1935, 0.4325], ["C", "8f", 0.1388, 0.4424, 0.8546], ["C", "8f", 0.1577, 0.3309, 0.4728], ["C", "8f", 0.2122, 0.7451, 0.5107], ["H", "8f", 0.0523, 0.4458, 0.0738], ["H", "8f", 0.0832, 0.0453, 0.251], ["H", "8f", 0.1122, 0.3756, 0.7504], ["H", "8f", 0.1683, 0.1953, 0.9163], ["H", "8f", 0.2113, 0.4597, 0.0871], ["H", "8f", 0.2209, 0.2195, 0.134], ["O", "8f", 0.2016, 0.3699, 0.6163], ["N", "8f", 0.1872, 0.3911, 0.9931], ["Cl", "8f", 0.0105, 0.1859, 0.9452], ["Cl", "8f", 0.1786, 0.0794, 0.5914]], "relaxed_in": "r²SCAN+rVV10", "starting_structure": "a measured one from the Crystallography Open Database"}, "ground_state": {"method": "r²SCAN+rVV10", "program": "dft", "energy_above_hull_meV_per_atom": 300, "magnetic_order": "none"}, "notes_on_the_results": {"notes": ["By Löwdin's projections, Cl1's p orbital along the axis of Vzz holds 1.28 electrons, and the two across it 1.94 each on average; Cl2's p orbital along the axis of Vzz holds 1.28 electrons, and the two across it 1.94 each on average. These counts move charge from anions to cations, so they compare only between sites with like neighbours, and to about 0.03 electron. In our tests such counts followed large changes of a gradient, but not always those of about 10%.", "Where the asymmetry is near 1, Vzz's sign and axis say little.", "The remaining notes are on the crystal's structure and ground state.", "Its volume ends 7% smaller than in the measured structure from which it began. The calculation leaves out thermal and zero-point expansion.", "In our tests on crystals of molecules, so narrow a gap in r²SCAN+rVV10 was typically 25 to 40% narrower than HSE06's, which may itself be too narrow."]}, "run_times": {"this_property": ["r²SCAN+rVV10 single point with electric field gradients (72 atoms, 60 k-points): 13 s on 16 vCPUs (AMD EPYC).", "r²SCAN+rVV10 single point (72 atoms, 60 k-points): 22 s on 16 vCPUs (AMD EPYC).", "Together these used 9.3 vCPU-minutes."]}}